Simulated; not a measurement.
{"title": "HF turning OH into H₂O, on hydroxylated α-Al₂O₃(0001), with 5.1 terminal OH and 5.1 bridging OH per nm²", "sort": "an anion's removal by an acid", "process": "chemical etching, by neutral molecules or atoms in a vacuum, with no ions, light or solvent", "equation": "*Al + *OH + HF(g) → *Al–F + H₂O(g)", "notation": "A star marks an atom that is bound to the rest of the solid, a dot a dangling bond, and (g) one molecule or atom in the gas.", "surface": "hydroxylated α-Al₂O₃(0001), with 5.1 terminal OH and 5.1 bridging OH per nm².", "molecules": ["HF, hydrogen fluoride"], "series": [{"series": "A molecule parts over two of the surface's atoms (the proton's relay: none; the surface: hydroxylated α-Al₂O₃(0001), with 5.1 terminal OH and 5.1 bridging OH per nm²; the atoms to which its halves are drawn: Al and OH)", "what_changes": "the etchant", "here": "HF"}, {"series": "A molecule parts over two of the surface's atoms (the etchant: HF; the surface: hydroxylated α-Al₂O₃(0001), with 5.1 terminal OH and 5.1 bridging OH per nm²; the atoms to which its halves are drawn: Al and OH)", "what_changes": "the proton's relay", "here": "none"}, {"series": "A molecule parts over two of the surface's atoms (the etchant: HF; the proton's relay: none; the atoms to which its halves are drawn: a cation and OH)", "what_changes": "the surface and its site", "here": "hydroxylated α-Al₂O₃(0001), with 5.1 terminal OH and 5.1 bridging OH per nm²; Al and OH"}], "method": {"slab": "The slab was cut from the bulk crystal, with 4 Al–O₃–Al layers, of which the lowest is held. Water was split on it, at places that were sought with the learned potential PET-MAD and ranked in r²SCAN+rVV10. Its back has the same ending, which is held too. For this record DFT relaxed all but the 56 held atoms of the slab's 182 (Al₅₆H₂₈O₉₈), in a periodic cell of 12.58 by 12.58 Å at 120° (1.37 nm²) that is 25 Å high.", "dft": "Plane-wave PAW DFT, with a cutoff of 570 eV (around which the plane waves fade out), the Γ point alone, Gaussian smearing of 0.01 eV and a dipole correction. Each gas is one molecule in a box, at the same cutoff. Structures were converged on r²SCAN+rVV10's own forces, to 0.03 eV/Å unless a doubt says otherwise, by our optimiser, in which a learned potential only chooses the next point. Each energy is then a single point with a search for lower electronic states, magnetic ones included. The values in HSE06-D3(BJ), rev-vdW-DF2, RPBE and ωB97M-V are such single points on r²SCAN+rVV10's structures, and not those methods' own minima or saddles. RPBE has no dispersion term, so can put a state that dispersion binds, as it does a large adsorbed molecule, far too high.", "search": "Paths were searched with the potential PET-MAD (PET-MAD-S 1.6, learned from r²SCAN without spin), with D3(BJ) added. From 1 choice of reacting atoms it relaxed 179 poses with the bonds half made, tried to climb from 26 of them to saddles, and drove the bonds from 16 other starts, and found 40 paths, repeats included. 6 of the lowest paths were then tried in DFT. The record gives one that runs downhill from the gas if there is one, and otherwise the lowest, preferring those without side reactions. Each saddle has a negative curvature in DFT, and was followed down on both sides. A lower path, or another reaction altogether, may exist. Any barrier between the gas and the path's start wasn't searched for in DFT. Beside those counts, a second search from 37 new starts, with another learned potential, offered DFT two further paths. The path that is given came from it. The lowest product was also sought by a second search, from new starts.", "zero_point_terms": "They are harmonic, from the vibrations of 9 atoms at and around the reacting bonds, with all the others held.", "warnings": "The optimiser's points go through the program's interface for dynamics, which can warn of a trajectory's energy whenever the search jumps to an unrelated structure. A real change of electronic state at a given structure shows against its single point, and is then listed as a doubt."}, "known_errors": ["This sort of step hasn't been checked against measurements. Where 17 saddles from the same search were set against experiments, mostly for small molecules on silicon and metals, r²SCAN+rVV10's energy from the gas was off by 0.38 eV on average (70% of their mean size), and too low in 16.", "In a random 44 steps with a whole barrier, a harder search from another seed moved that by a mean 0.04 eV (3%), and lowered no highest saddle by over 0.05 eV, but in two it found only a barrier 0.3 or 0.5 eV (5 or 48%) higher. Of eight with a partial or stray path, it lowered one by 1.05 eV (75% of those barriers' mean). Of 11 with no barrier, it gave a saddle in one. ", "Energies are electronic ones, extrapolated to no smearing, with no zero-point, thermal or entropy terms and no spin–orbit coupling. They hold for this slab and coverage, and the slab's size wasn't varied for this case."], "reacting_bonds": {"mechanism_searched": "The molecule's F goes to Al. Its H goes to OH, which leaves as H₂O.", "site_and_mechanism": "over two bonded atoms", "bonds_to_form": ["Al155–F183", "O170–H184"], "bonds_to_break": ["F183–H184"], "bonds_free_to_break_or_stay": ["O170–Al155"]}, "outcome": "One saddle was found on the path. The step's largest rise is from the path's end to the products apart.", "values": [{"quantity": "barrier", "definition": "The energy of the saddle less that of the path's start.", "eV": {"r²SCAN+rVV10": 0.19, "HSE06-D3(BJ)": 0.22, "rev-vdW-DF2": 0.2, "RPBE": 0.24, "ωB97M-V": 0.23}, "agreement": "The slab's 4 methods with dispersion span 0.04 eV, or 21% of r²SCAN+rVV10's value.", "zero_point_term_to_add_eV": {"r²SCAN+rVV10": -0.03}}, {"quantity": "saddle's energy from the gas", "definition": "The energy of the saddle less that of the reactants apart. It's negative where the saddle lies below the gas's level.", "eV": {"r²SCAN+rVV10": -0.73, "HSE06-D3(BJ)": -0.61, "rev-vdW-DF2": -0.65, "RPBE": -0.22, "ωB97M-V": -0.56}, "agreement": "The slab's 4 methods with dispersion agree on the sign, and span 0.17 eV, or 23% of r²SCAN+rVV10's value. RPBE, without dispersion, has the same sign as r²SCAN+rVV10.", "zero_point_term_to_add_eV": {"r²SCAN+rVV10": 0.06}}, {"quantity": "reverse barrier", "definition": "The energy of the saddle less that of the path's end.", "eV": {"r²SCAN+rVV10": 0.77, "HSE06-D3(BJ)": 0.72, "rev-vdW-DF2": 0.69, "RPBE": 0.62, "ωB97M-V": 0.84}, "agreement": "The slab's 4 methods with dispersion span 0.15 eV, or 19% of r²SCAN+rVV10's value.", "zero_point_term_to_add_eV": {"r²SCAN+rVV10": -0.09}}, {"quantity": "largest rise", "definition": "Each method's own largest rise from one state to a later one, between the reactants and the products, among the states that it calculated. In r²SCAN+rVV10 it's from the path's end to the products apart.", "eV": {"r²SCAN+rVV10": 0.97, "HSE06-D3(BJ)": 0.83, "rev-vdW-DF2": 0.84, "RPBE": 0.28, "ωB97M-V": 0.91}, "agreement": "The slab's 4 methods with dispersion span 0.14 eV, or 14% of r²SCAN+rVV10's value.", "zero_point_term_to_add_eV": {"r²SCAN+rVV10": -0.13}}, {"quantity": "adsorption energy", "definition": "The energy of the path's start less that of the reactants apart. It's negative where the gas binds, before it reacts. Only places near the reacting sites were searched.", "eV": {"r²SCAN+rVV10": -0.92, "HSE06-D3(BJ)": -0.83, "rev-vdW-DF2": -0.84, "RPBE": -0.46, "ωB97M-V": -0.8}, "agreement": "The slab's 4 methods with dispersion agree on the sign, and span 0.12 eV, or 13% of r²SCAN+rVV10's value. RPBE, without dispersion, has the same sign as r²SCAN+rVV10.", "zero_point_term_to_add_eV": {"r²SCAN+rVV10": 0.09}}, {"quantity": "reaction energy", "definition": "The energy of the products apart less that of the reactants apart. It's negative where the step releases energy. The surface after was relaxed from this path's end, and may not be in its lowest form.", "eV": {"r²SCAN+rVV10": -0.53, "HSE06-D3(BJ)": -0.49, "rev-vdW-DF2": -0.5, "RPBE": -0.56, "ωB97M-V": -0.5}, "agreement": "The slab's 4 methods with dispersion agree on the sign, and span 0.04 eV, or 8% of r²SCAN+rVV10's value. RPBE, without dispersion, has the same sign as r²SCAN+rVV10.", "zero_point_term_to_add_eV": {"r²SCAN+rVV10": 0.02}}, {"quantity": "reaction energy before anything leaves", "definition": "The energy of the path's end less that of the reactants apart.", "eV": {"r²SCAN+rVV10": -1.5, "HSE06-D3(BJ)": -1.33, "rev-vdW-DF2": -1.34, "RPBE": -0.84, "ωB97M-V": -1.41}, "agreement": "The slab's 4 methods with dispersion agree on the sign, and span 0.17 eV, or 11% of r²SCAN+rVV10's value. RPBE, without dispersion, has the same sign as r²SCAN+rVV10.", "zero_point_term_to_add_eV": {"r²SCAN+rVV10": 0.15}}, {"quantity": "desorption energy of what leaves", "definition": "The energy of the products apart less that of the path's end. It includes the surface's relaxation afterwards, and no barrier to it was searched for.", "eV": {"r²SCAN+rVV10": 0.97, "HSE06-D3(BJ)": 0.83, "rev-vdW-DF2": 0.84, "RPBE": 0.28, "ωB97M-V": 0.91}, "agreement": "The slab's 4 methods with dispersion agree on the sign, and span 0.14 eV, or 14% of r²SCAN+rVV10's value. RPBE, without dispersion, has the same sign as r²SCAN+rVV10.", "zero_point_term_to_add_eV": {"r²SCAN+rVV10": -0.13}}], "rate_constants": {"about": "log₁₀ of rates in s⁻¹ over one saddle at one site, by harmonic transition-state theory. Each takes its method's energies, and r²SCAN+rVV10's quantum vibrations of the atoms that the zero-point terms cover, with those under 50 cm⁻¹ raised to that. The spread is that of the methods with dispersion. It isn't the whole error, since tunnelling, other paths, anharmonic motion and the other atoms' entropy are left out. None is given where a barrier is too low for the theory, or from a molecule that the method binds by under 3kT. They haven't been checked against measurements, and aren't rates of growth or etching.", "tables": [{"of": "From the path's start over the saddle. The molecule can desorb instead, so this doesn't rank gases by how readily they react. The products lie above this saddle, so the whole step can be far slower.", "rates": [{"celsius": 25, "log10_per_second": {"r²SCAN+rVV10": 9.7, "HSE06-D3(BJ)": 9.2, "rev-vdW-DF2": 9.6, "RPBE": 8.9, "ωB97M-V": 9.0}, "spread_in_decades": 0.7}, {"celsius": 250, "log10_per_second": {"r²SCAN+rVV10": 10.9, "HSE06-D3(BJ)": 10.6, "rev-vdW-DF2": 10.8, "RPBE": 10.4, "ωB97M-V": 10.5}, "spread_in_decades": 0.4}, {"celsius": 600, "log10_per_second": {"r²SCAN+rVV10": 11.5, "HSE06-D3(BJ)": 11.3, "rev-vdW-DF2": 11.5, "RPBE": 11.2, "ωB97M-V": 11.3}, "spread_in_decades": 0.2}]}, {"of": "Backwards from the path's end over the saddle. The molecule can desorb instead, so this doesn't rank gases by how readily they react.", "rates": [{"celsius": 25, "log10_per_second": {"r²SCAN+rVV10": 1.4, "HSE06-D3(BJ)": 2.2, "rev-vdW-DF2": 2.6, "RPBE": 3.8, "ωB97M-V": 0.1}, "spread_in_decades": 2.5}, {"celsius": 250, "log10_per_second": {"r²SCAN+rVV10": 6.4, "HSE06-D3(BJ)": 6.8, "rev-vdW-DF2": 7.1, "RPBE": 7.8, "ωB97M-V": 5.7}, "spread_in_decades": 1.4}, {"celsius": 600, "log10_per_second": {"r²SCAN+rVV10": 9.0, "HSE06-D3(BJ)": 9.3, "rev-vdW-DF2": 9.4, "RPBE": null, "ωB97M-V": 8.6}, "spread_in_decades": 0.8}]}]}, "notes": ["A separate search over sites and conformers found no product of this equation alone that lies more than 0.05 eV below this path's."], "states": {"about": "All of these are r²SCAN+rVV10's, unless a key names another method. An atom's number is its place in the cell, and a bonded neighbour is any atom within about 1.3 times the sum of the covalent radii, which at a saddle can be a mere contact. Energies count from the surface before the step, with any arriving gas far away. An imaginary wavenumber is from DFT's curvature along a direction that the optimiser's model gave, so its size is a lower limit. Stiff vibrations are the harmonic ones above 1300 cm⁻¹, of the atoms around the reacting bonds alone. A slab's gap and edges are those of the whole thin slab at its k-points, surface states and underside included, so they aren't the material's own. Where a molecule has no bound empty level, its LUMO is a state of its box. The dipole is the whole cell's, and is positive where its positive end is on top.", "in_order": [{"state": "the surface before the step", "is": "a minimum", "lengths_Å": {"O170–Al155": 1.7}, "stiff_vibrations_per_cm": [3658, 3911], "bonded_neighbours_Å": {"Al155": "O170 1.70, O141 1.74, O136 1.75, O151 1.85", "O170": "H177 0.96, Al155 1.70"}, "bader_charges_e": {"Al155": 2.58, "O170": -1.44}, "gap_eV": {"r²SCAN+rVV10": 5.73, "HSE06-D3(BJ)": 6.75}, "band_edges_from_the_vacuum_eV": {"r²SCAN+rVV10": {"highest_filled": -7.47, "lowest_empty": -1.74}, "HSE06-D3(BJ)": {"highest_filled": -8.33, "lowest_empty": -1.59}}, "dipole_e_Å": -0.01}, {"state": "the arriving gas", "is": "a molecule of HF", "lengths_Å": {"F183–H184": 0.92}, "stiff_vibrations_per_cm": [4095], "bonded_neighbours_Å": {"F183": "H184 0.92", "H184": "F183 0.92"}, "bader_charges_e": {"F183": -0.72, "H184": 0.72}, "homo_lumo_gap_eV": {"r²SCAN+rVV10": 9.73, "HSE06-D3(BJ)": 10.74}}, {"state": "the path's start", "is": "a minimum", "energy_eV": -0.92, "lengths_Å": {"Al155–F183": 3.1, "O170–H184": 1.42, "F183–H184": 1.01, "O170–Al155": 1.75}, "stiff_vibrations_per_cm": [2455, 3654, 3857], "bonded_neighbours_Å": {"Al155": "O141 1.73, O136 1.73, O170 1.75, O151 1.82", "O170": "H177 0.96, Al155 1.75", "F183": "H184 1.01", "H184": "F183 1.01"}, "bader_charges_e": {"Al155": 2.58, "O170": -1.4, "F183": -0.78, "H184": 0.72, "sum over the atoms from the gas": -0.06}, "gap_eV": {"r²SCAN+rVV10": 5.72, "HSE06-D3(BJ)": 6.74}, "dipole_e_Å": 0.02}, {"state": "the saddle", "is": "a saddle", "energy_eV": -0.73, "lengths_Å": {"Al155–F183": 2.44, "O170–H184": 1.11, "F183–H184": 1.25, "O170–Al155": 1.83}, "angles_deg": {"H184–F183–Al155": 60, "O170–Al155–F183": 63, "F183–H184–O170": 149, "Al155–O170–H184": 88}, "imaginary_wavenumber_per_cm": 239, "stiff_vibrations_per_cm": [1374, 1929, 3657, 3783], "bonded_neighbours_Å": {"Al155": "O141 1.72, O136 1.73, O170 1.83, O151 1.85", "O170": "H177 0.97, H184 1.11, Al155 1.83", "F183": "H184 1.25", "H184": "O170 1.11, F183 1.25"}, "bader_charges_e": {"Al155": 2.59, "O170": -1.36, "F183": -0.8, "H184": 0.68}, "gap_eV": {"r²SCAN+rVV10": 5.64, "HSE06-D3(BJ)": 6.67}, "dipole_e_Å": 0.11}, {"state": "the path's end", "is": "a minimum", "energy_eV": -1.5, "lengths_Å": {"Al155–F183": 1.75, "O170–H184": 0.97, "F183–H184": 2.16, "O170–Al155": 2.01}, "stiff_vibrations_per_cm": [1641, 3398, 3682, 3791], "bonded_neighbours_Å": {"Al155": "O141 1.74, O136 1.79, O151 1.93, O170 2.01, F183 1.75", "O170": "H184 0.97, H177 0.99, Al155 2.01", "F183": "Al155 1.75", "H184": "O170 0.97"}, "bader_charges_e": {"Al155": 2.6, "O170": -1.3, "F183": -0.87, "H184": 0.63}, "gap_eV": {"r²SCAN+rVV10": 5.51, "HSE06-D3(BJ)": 6.49}, "dipole_e_Å": 0.33}, {"state": "the surface after the step", "is": "a minimum", "lengths_Å": {"Al155–F183": 1.65}, "stiff_vibrations_per_cm": [3650], "bonded_neighbours_Å": {"Al155": "F183 1.65, O141 1.73, O136 1.74, O151 1.83", "F183": "Al155 1.65"}, "bader_charges_e": {"Al155": 2.59, "F183": -0.89}, "gap_eV": {"r²SCAN+rVV10": 5.75, "HSE06-D3(BJ)": 6.77}, "band_edges_from_the_vacuum_eV": {"r²SCAN+rVV10": {"highest_filled": -7.69, "lowest_empty": -1.94}, "HSE06-D3(BJ)": {"highest_filled": -8.56, "lowest_empty": -1.79}}, "dipole_e_Å": -0.18}, {"state": "the leaving gas", "is": "a molecule of H₂O", "lengths_Å": {"O170–H184": 0.96}, "stiff_vibrations_per_cm": [1641, 3812, 3913], "bonded_neighbours_Å": {"O170": "H184 0.96, H177 0.96", "H184": "O170 0.96"}, "bader_charges_e": {"O170": -1.14, "H184": 0.57}, "homo_lumo_gap_eV": {"r²SCAN+rVV10": 7.22, "HSE06-D3(BJ)": 7.97}}]}, "structures": {"about": "Positions in Å of the reacting groups and the atoms that hold them, with the vacuum along +z. The minima and saddles are r²SCAN+rVV10's. The slab is periodic in its plane, so two bonded atoms may be printed a cell apart.", "the path's start": "O136 8.78 5.72 15.39; O141 10.58 3.52 15.43; O151 7.76 3.05 15.57; Al155 9.11 4.16 16.07; O170 9.03 4.25 17.81; H177 9.36 3.54 18.36; F183 10.21 6.34 17.98; H184 9.69 5.48 18.06", "the saddle": "O136 8.76 5.71 15.42; O141 10.59 3.52 15.42; O151 7.76 3.07 15.53; Al155 9.14 4.17 16.09; O170 8.92 3.76 17.86; H177 9.17 2.88 18.17; F183 10.39 5.49 17.71; H184 9.68 4.54 18.10", "the path's end": "O136 8.76 5.66 15.37; O141 10.60 3.51 15.38; O151 7.79 3.11 15.55; Al155 9.24 4.17 16.24; O170 9.12 2.83 17.73; H177 9.34 1.87 17.62; F183 9.98 5.11 17.52; H184 9.68 3.17 18.44"}, "run_times": ["search for the step's paths with the learned potential PET-MAD and D3(BJ) (184 atoms): 4,301 s on 16 vCPUs (AMD EPYC).", "starts for a second search with the learned potential PET-MAD and D3(BJ) (184 atoms): 712 s on 8 vCPUs (AMD EPYC).", "searches for saddles and their ends with a learned potential, and not DFT (184 atoms): 32 s on one shared H100.", "single points on a second search's paths with the learned potential PET-MAD and D3(BJ) (184 atoms): 325 s on 4 vCPUs (AMD EPYC).", "r²SCAN+rVV10 relaxation, with the learned potential PET-MAD choosing the steps, 8 runs (181 to 184 atoms): 43 to 169 s each on 16 vCPUs (AMD EPYC, Intel Xeon, Intel Xeon 6975P-C).", "r²SCAN+rVV10 single point, with a search for lower electronic states, 11 runs (181 to 184 atoms): 63 to 226 s each on 16 vCPUs (AMD EPYC, Intel Xeon, Intel Xeon 6975P-C).", "r²SCAN+rVV10 relaxation of a molecule in the DFT code, with the learned potential PET-MAD choosing the steps, 2 runs (2 to 3 atoms): 11 to 35 s each on 8 vCPUs (AMD EPYC, Intel Xeon).", "r²SCAN+rVV10 single point of a molecule in the DFT code, with a search for lower electronic states, 2 runs (2 to 3 atoms): 17 to 31 s each on 8 vCPUs (AMD EPYC, Intel Xeon).", "r²SCAN+rVV10 search for saddles and their ends in the DFT code, with the learned potential PET-MAD choosing the steps (184 atoms): 966 s on 16 vCPUs (AMD EPYC).", "search for the lowest product with the learned potential PET-MAD and D3(BJ) (184 atoms): 252 s on 16 vCPUs (Intel Xeon).", "first guesses at the step's saddles with the learned potential PET-MAD and D3(BJ) (184 atoms): 498 s on 16 vCPUs (AMD EPYC).", "relaxations with a learned potential, and not DFT (181 atoms): 21 s on one shared H100.", "checks of the proposed structures with the learned potential PET-MAD and D3(BJ) (184 atoms): 59 s on 8 vCPUs (AMD EPYC).", "relaxations with the learned potential PET-MAD and D3(BJ) (181 atoms): 68 s on 8 vCPUs (AMD EPYC).", "rev-vdW-DF2 single point of a molecule in the DFT code, with a search for lower electronic states, 2 runs (2 to 3 atoms): 9 to 19 s each on 8 vCPUs (AMD EPYC, Intel Xeon).", "RPBE single point of a molecule in the DFT code, with a search for lower electronic states, 2 runs (2 to 3 atoms): 6 to 11 s each on 8 vCPUs (AMD EPYC, Intel Xeon).", "HSE06-D3(BJ) single point of a molecule in the DFT code, with a search for lower electronic states, 2 runs (2 to 3 atoms): 12 to 20 s each on 8 vCPUs (AMD EPYC, Intel Xeon).", "ωB97M-V single point of a molecule in the DFT code, with a search for lower electronic states, 2 runs (2 to 3 atoms): 30 to 55 s each on 8 vCPUs (AMD EPYC, Intel Xeon).", "rev-vdW-DF2 single point, with a search for lower electronic states (182 atoms): 44 s on 16 vCPUs (AMD EPYC).", "RPBE single point, with a search for lower electronic states (182 atoms): 97 s on 16 vCPUs (Intel Xeon).", "HSE06-D3(BJ) single point, with a search for lower electronic states (182 atoms): 373 s on 16 vCPUs (Intel Xeon).", "ωB97M-V single point, with a search for lower electronic states (182 atoms): 611 s on 16 vCPUs (AMD EPYC).", "rev-vdW-DF2 single points on 4 structures in the DFT code, with a search for lower electronic states (184 atoms): 197 s on 16 vCPUs (AMD EPYC).", "RPBE single points on 4 structures in the DFT code, with a search for lower electronic states (184 atoms): 336 s on 16 vCPUs (Intel Xeon).", "HSE06-D3(BJ) single points on 4 structures in the DFT code, with a search for lower electronic states (184 atoms): 1,539 s on 16 vCPUs (Intel Xeon 6975P-C).", "ωB97M-V single points on 4 structures in the DFT code, with a search for lower electronic states (184 atoms): 4,917 s on 16 vCPUs (Intel Xeon).", "r²SCAN+rVV10 force constants by finite differences in the DFT code, 5 runs (181 to 184 atoms): 422 to 712 s each on 16 vCPUs (AMD EPYC, Intel Xeon).", "r²SCAN+rVV10 force constants by finite differences in the DFT code, 2 runs (2 to 3 atoms): 25 to 65 s each on 8 vCPUs (AMD EPYC, Intel Xeon)."]}